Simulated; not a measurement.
{"material": "amorphous W₇₇Cu₂₃", "nominal_atomic_percent": {"Cu": 23.0, "W": 77.0}, "how_its_cells_were_made": "The learned potential PET-MAD-S 1.6 cooled 6 melts of about 100 atoms (starting temperature 2700 to 3000 K) at 21 to 190 K/ps, with its pressure corrected to DFT's, to 45% of their starting temperature, and then to 300 K in a few ps. VASP, in r²SCAN at one k-point, without spin, then relaxed each glass's atoms and volume at 0 K. So fast a quench leaves more disorder than a real glass has, and the composition may really crystallise or unmix.", "cell": "Number 6 of 6. One cell's values scatter about the glass's.", "atoms_in_the_cell": {"Cu": 24, "W": 79}, "structure": {"method": "A learned potential's quench, relaxed in r²SCAN by VASP.", "cubic_cell_side_angstrom": 11.657, "positions_angstrom": {"Cu": [[7.11, 11.31, 9.8], [0.7, 0.23, 7.83], [5.75, 9.32, 9.24], [7.63, 7.51, 1.05], [1.8, 8.71, 7.43], [2.77, 1.44, 6.64], [2.72, 10.86, 7.24], [1.21, 3.45, 3.21], [7.99, 5.81, 10.12], [7.2, 9.56, 11.5], [8.46, 0.08, 2.5], [7.0, 8.22, 6.13], [9.33, 0.98, 9.34], [5.96, 5.77, 1.51], [7.77, 2.77, 10.87], [8.33, 8.79, 3.98], [6.75, 10.46, 7.22], [6.93, 9.85, 2.47], [9.31, 10.5, 10.55], [8.61, 0.66, 0.02], [4.49, 9.26, 6.96], [11.42, 7.59, 6.7], [5.39, 8.49, 1.4], [9.05, 6.74, 2.74]], "W": [[0.35, 10.08, 5.69], [8.4, 2.48, 1.83], [10.9, 8.06, 3.96], [10.88, 0.01, 1.23], [3.65, 6.22, 0.17], [7.29, 11.16, 4.83], [1.06, 4.86, 0.63], [10.64, 4.74, 2.23], [8.03, 4.31, 3.67], [11.42, 5.05, 7.72], [9.38, 7.92, 10.68], [1.22, 2.13, 0.88], [9.48, 3.63, 9.23], [6.44, 2.65, 5.75], [10.85, 2.35, 7.38], [2.12, 10.13, 9.65], [6.75, 5.5, 6.17], [4.99, 0.38, 5.86], [5.52, 1.58, 10.6], [3.42, 4.16, 1.91], [2.14, 6.11, 7.04], [2.66, 1.11, 10.07], [10.85, 9.75, 8.52], [4.58, 11.19, 2.86], [6.38, 6.96, 8.38], [3.33, 3.55, 10.88], [10.37, 2.79, 0.14], [6.27, 0.22, 0.97], [7.32, 1.32, 7.74], [0.42, 5.89, 4.82], [0.6, 9.51, 2.39], [4.44, 10.44, 11.27], [4.54, 6.81, 5.95], [10.59, 5.48, 10.68], [1.74, 5.6, 9.85], [6.72, 6.84, 3.86], [11.52, 9.6, 11.26], [3.12, 9.09, 2.24], [9.42, 9.4, 1.56], [5.83, 4.61, 10.74], [4.22, 6.83, 3.04], [5.88, 3.2, 1.31], [2.26, 3.43, 8.31], [1.89, 8.05, 11.59], [9.74, 11.63, 6.87], [6.96, 4.03, 8.44], [5.8, 7.33, 10.82], [10.6, 3.77, 4.84], [9.06, 6.5, 7.92], [2.01, 11.06, 0.53], [10.24, 10.85, 4.0], [11.65, 0.47, 10.33], [2.12, 8.01, 4.89], [8.78, 3.88, 6.6], [0.45, 3.1, 10.02], [4.32, 5.4, 8.75], [4.69, 11.47, 8.66], [1.44, 3.52, 5.86], [9.39, 6.38, 5.31], [2.87, 5.12, 4.41], [3.51, 7.86, 9.24], [8.88, 1.58, 4.93], [9.39, 9.15, 6.21], [5.1, 9.06, 4.4], [2.84, 10.71, 4.74], [4.15, 3.93, 6.38], [0.29, 7.58, 9.31], [6.28, 1.58, 3.35], [10.73, 1.9, 2.98], [8.42, 4.96, 0.82], [11.0, 7.28, 1.03], [8.3, 9.02, 8.64], [3.56, 2.15, 4.12], [1.57, 6.68, 2.45], [5.4, 4.45, 3.9], [4.79, 2.4, 8.33], [3.77, 1.38, 1.14], [0.38, 1.17, 5.24], [1.57, 0.41, 2.99]]}}, "density": {"method": "The volume that VASP's r²SCAN gave after the learned potential's quench.", "known_error": "Against 31 measured amorphous metals it was 3% high on average, and its root-mean-square error in a change was 9%.", "g_per_cm3": 16.8}, "resistivity": {"method": "Calculated by the Kubo–Greenwood formula, in r²SCAN without spin, by our plane-wave PAW DFT code, at 500 eV on a shifted 3×3×3 mesh. The formula's delta function is broadened to a half-width of 0.1 eV at 1/e of its height. The conductivity is averaged over the axes. The structure is VASP's relaxed one, with no thermal motion, so the temperature enters only by the Fermi function. Spin–orbit coupling, localisation beyond the cell, and a real sample's impurities, voids and surfaces are left out.", "known_error": "It narrowly missed our bar on 93 measured amorphous metals with under 40% of Mn, Fe and Co. It was about 10% low on average, and the root-mean-square error of the logarithm was 26% (32% among films), against 53% for one constant. By a split made afterwards, the 71 that are based on transition metals give 21% against 28%, with 83% of clearly different pairs in the right order, where our bar is 85%. All ten that measure over 300 µΩ cm came out at 0.4 to 0.7 of that. Only one of the 93 held nitrogen, and none was a boride or phosphide of an early transition metal.", "at_300_k_microohm_cm": 160.0, "at_other_broadenings_microohm_cm": {"0.05 eV": 162.0, "0.2 eV": 158.0, "0.4 eV": 146.0}, "notes_on_the_results": {"cautions": ["Among the checked alloys that were calculated at 100 to 200 µΩ cm, one constant did as well as this method (22%), so a small difference from another such alloy may not be real."]}}, "density_of_states": {"method": "Our sums over the same levels, in r²SCAN without spin, by our plane-wave PAW DFT code, each broadened by exp(−x²/s²) with s = 0.15 eV, and counting both spins.", "known_error": "It wasn't checked against measurements. A measured Sommerfeld coefficient is larger than the bare one, by the electrons' coupling to vibrations and spins.", "at_the_fermi_level_per_ev_and_atom": 0.61}, "run_times": ["r²SCAN ground state and Kubo–Greenwood sums in our DFT code (103 atoms): 338 s on 16 vCPUs (AMD EPYC)."]}